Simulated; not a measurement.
{"formula": "Si", "crystal": "Si", "space_group": "Fd-3m", "property": "how much a point defect lowers the lattice thermal conductivity", "of": {"defect": "Na on Si's site", "site": "8a (0.125, 0.125, 0.125)", "charge": 1, "unpaired_electrons": 0, "masses_amu": {"Na": 23.0, "Si": 28.1}, "1e20_per_cm3_as_percent_of_the_atoms": 0.2}, "method": {"programs": "VASP 6.6.1, with our own scripts for the relaxations and force constants", "steps": ["The defect's spin and starting structure were taken from a separate search of ours in VASP, among several structures. By that search's energies in r²SCAN, set against HSE06's band edges, this is its stable charge for Fermi levels from 0 to 0.49 eV above the valence-band top, in a gap of 1.14 eV.", "The aim was to relax it in r²SCAN in supercells of 64 and 216 sites, and in HSE06 and PBEsol in 64, in a uniform background charge, and to take its force constants from moving the nearby atoms by ±0.02 Å, for its scattering of phonons. The runs have a cutoff of 420 eV and one k-point, away from Γ, but for r²SCAN's relaxation in the small supercell, which has 4 symmetric ones."], "sites_in_the_supercells": {"small": 64, "large": 216}}, "no_result": "Relaxed in r²SCAN, in the small supercell, its highest filled level lies only 0.03 eV below the lowest empty one of that spin. Its vibrations would then mix those levels, which force constants don't describe.", "structure": {"host": {"cell_in_Å": {"r²SCAN": {"a": 5.44}, "HSE06": {"a": 5.432}, "PBEsol": {"a": 5.436}}, "sites_in_r²SCAN": [["Si", "8a", 0.125, 0.125, 0.125]], "origin_choice": 2, "starting_structure": "a measured one from the Crystallography Open Database"}}, "notes": ["VASP prints its BRMIX warning once in a charged cell's first, rough run, since that starts from neutral atoms' density. That one is harmless."], "run_times": ["r²SCAN relaxation in VASP, 2 runs (64 atoms): 70 to 1,127 s each on 32 vCPUs (AMD EPYC).", "r²SCAN relaxation in VASP (64 atoms): 198 s on 16 vCPUs (AMD EPYC)."]}